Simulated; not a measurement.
{"formula": "MoRu3", "space_group": "P-6m2", "property": "band gap", "method": {"name": "HSE06, without phonons or spin–orbit coupling", "program": "dft", "known_error": "In our tests HSE06 closed several narrow gaps, of up to 0.3 eV, and an optical one of 0.75 eV. A zero can also be false where the real crystal has a lower symmetry."}, "caution": "The crystal's structure or ground state is in some doubt; see the notes after the results.", "structure": {"cell": {"a": 2.729, "c": 8.698}, "sites": [["Mo", "1a", 0, 0, 0], ["Ru", "1b", 0, 0, 0.5], ["Ru", "2h", "1/3", "2/3", 0.2559]], "relaxed_in": "r²SCAN", "starting_structure": "an ordered model of a disordered alloy, made by putting other elements into a structure from the Materials Project or the Crystallography Open Database and relaxing it with the learned potential PET-OMat"}, "values": {"band_gap_eV": 0.0}, "ground_state": {"method": "r²SCAN", "program": "dft", "energy_above_hull_meV_per_atom": 108, "band_gap_eV": 0.0, "magnetic_order": "none"}, "notes_on_the_results": {"notes": ["The remaining notes are on the crystal's structure and ground state.", "The crystal lies 108 meV per atom above another structure of this formula, one from the Materials Project in space group P6_3/mmc."]}, "run_times": {"this_property": ["HSE06 single point with band energies (4 atoms, 300 k-points, bands at 9 k-points): 53 s on 16 vCPUs (AMD EPYC)."]}}